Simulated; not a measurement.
{"conductor": "Cu (fcc)", "boundary": "Σ11 (332)[1-10] symmetric tilt boundary", "disorientation_deg": 50.5, "guest": "Ni", "series": ["The resistance that guests add to the Σ11 (332)[1-10] symmetric tilt boundary of Cu (fcc)", "The resistance that Ni adds to conductors' grain boundaries"], "method": "Landauer transmission at zero bias between two semi-infinite perfect crystals, from plane-wave PAW DFT in our DFT code, in r²SCAN, PBEsol and LAK (the meta-GGA of Lebeda, Aschebrock and Kümmel), all on one structure. The junction's potential comes from a slab of 142 atoms, with about 15 Å or more of each crystal, k-points that span 38 Å or more, a Gaussian smearing of 0.1 eV and no search for lower electronic states. Each crystal's potential comes from a bulk run of its own. The plane waves fade out smoothly around 480 eV in r²SCAN, 360 eV in PBEsol and 570 eV in LAK. The conductance per area, G, is averaged over the electrons' energies at 300 K, with the atoms at rest, and is summed over 1,027 inequivalent k-points in r²SCAN, which the program refined. With G₁ and G₂ the perfect crystals' ballistic conductances, the specific resistance is 1/G − (1/G₁ + 1/G₂)/2, a formula that takes the arriving electrons' directions to be randomised. 1 fΩ m² is 10⁻¹⁵ Ω m². Those sizes and methods are of the cell with 3.34 guests per nm². The clean boundary has the same cutoffs, in its own repeat.", "structure_found_by": "The clean boundary is flat, ordered and at 0 K. 1,352 trials on interatomic potentials, ranked by the learned potential PET-MAD, proposed its forms. r²SCAN relaxed the best in a periodic bicrystal, whose boundaries are about 12 Å apart, and this is the lowest that ended soundly, or the simplest that ties with it. It was then set between two perfect crystals at r²SCAN's lattice, which were held at the offset of that bicrystal's grains, and r²SCAN relaxed the 25 Å between them again, in a slab with about 7 Å or more of each. At 0.83 guests per nm², a learned potential proposed the guest's sites, r²SCAN relaxed 10 of them, and the lowest sound one was taken. Each denser cell starts from that site in a smaller repeat, with no new search, so it needn't be the lowest form at its coverage, and whether it would form wasn't calculated. Every cell was relaxed as a bicrystal with guests at one of its two boundaries, whose grains could part and slide, and then between perfect crystals as the clean one was. The guests are an ordered array, and not a random one. The dilute guest had no moment over 0.1 μB, so no cell has spin.", "tests": "On 15 ordered grain boundaries in 11 conductors, 25 Å of each crystal in the slab changed the resistance by at most 0.5%. Relaxing a region about 10 Å thicker around each of those boundaries changed its resistance by at most 2%. As a second code, SIESTA with TBtrans repeated 200 of our smaller ordered boundaries in PBEsol, on the same structures and by the same formula. Of those, 95 had a guest, and 183 were drawn at random. It gave no result on 2 more. Our DFT code's whole resistance differed from SIESTA's by a median 1.3%, and by at most 20%. In seven null tests, in which the guest was the host's own atom in a shaken supercell, the resistance came within 1.5% of the clean boundary's, and our margin for a real change is twice that. Without the refined run, what the guests add in the main method moved by a median 0.2% of the clean boundary's resistance, and by at most 3%, in 51 cells of 19 cases. A null test at copper's coherent twin was then 3.6% off, so without that run the margin is 7% at a boundary that reflects under a tenth.", "lab_check": "We found no usable measurement of what a known amount of an impurity adds to a boundary's resistance. On elemental metals' clean boundaries this method missed its lab check, as in earlier studies, since real polycrystals resisted up to several times as much.", "the_dilute_site": {"about": "In r²SCAN, PBEsol and RPBE, on r²SCAN's structures, scaled to each method's lattice, at a fixed length and at 0 K. A negative energy favours the boundary over the guest's lowest site in the bulk. In 20 tests, twice the area moved such an energy by about 0.04 eV on average (3 to 6% of the mean size), and by 0.2 eV at most. The lab check above isn't of these energies.", "sort": "in place of Cu", "distance_from_the_boundary's_plane_A": 2.7, "segregation_energy_eV": {"r²SCAN": 0.0, "PBEsol": 0.0, "RPBE": 0.0}}, "by_coverage": [{"guests_per_nm2": 0.83, "guests'_spacing_along_their_rows_and_between_those_A": [10.1, 11.9], "doubts": ["Some of these results are doubtful; see the notes after them."], "results": {"r²SCAN": {"specific_resistance_fOhm_m2": 0.196, "conductance_per_fOhm_m2": 0.9203, "perfect_crystal's_ballistic_conductance_per_fOhm_m2": 1.12, "percent_of_channels_reflected": 18.0, "program's_estimate_of_the_k_sum's_error_in_the_conductance_percent": 0.4}, "PBEsol": {"specific_resistance_fOhm_m2": 0.195, "conductance_per_fOhm_m2": 0.921, "perfect_crystal's_ballistic_conductance_per_fOhm_m2": 1.12, "percent_of_channels_reflected": 18.0, "program's_estimate_of_the_k_sum's_error_in_the_conductance_percent": 0.4}, "LAK": {"specific_resistance_fOhm_m2": 0.2, "conductance_per_fOhm_m2": 0.916, "perfect_crystal's_ballistic_conductance_per_fOhm_m2": 1.12, "percent_of_channels_reflected": 18.3, "program's_estimate_of_the_k_sum's_error_in_the_conductance_percent": 0.4}}, "clean_boundary's_specific_resistance_fOhm_m2": {"r²SCAN": 0.183, "PBEsol": 0.182, "LAK": 0.187}, "added_resistance_fOhm_m2": {"r²SCAN": 0.013, "PBEsol": 0.013, "LAK": 0.013}, "added_as_percent_of_the_clean": {"r²SCAN": 7, "PBEsol": 7, "LAK": 7}, "agreement": "All 3 methods with a value have it raise the resistance, by 7%.", "in_r²SCAN": {"guest's_neighbours_within_1.25_times_its_shortest_bonds_A": {"Cu": [2.38, 2.48, 2.48, 2.49, 2.51, 2.51, 2.52, 2.52, 2.57, 2.57, 2.6, 2.6]}, "widening_over_the_clean_boundary_A": -0.01, "grains'_slide_from_the_start_A": 0.0, "largest_change_in_a_distance_under_3.5_A_from_the_start_A": 0.02, "guest's_Bader_charge_e": -0.07}, "notes_on_the_results": {"doubts": ["In r²SCAN and PBEsol and LAK this cell or the clean one lacks the second, refined self-consistent run, so their difference is less sure."]}}, {"guests_per_nm2": 3.34, "guests'_spacing_along_their_rows_and_between_those_A": [2.5, 11.8], "doubts": ["Some of these results are doubtful; see the notes after them."], "results": {"r²SCAN": {"specific_resistance_fOhm_m2": 0.22, "conductance_per_fOhm_m2": 0.9006, "perfect_crystal's_ballistic_conductance_per_fOhm_m2": 1.12, "percent_of_channels_reflected": 19.8, "program's_estimate_of_the_k_sum's_error_in_the_conductance_percent": 0.3}, "PBEsol": {"specific_resistance_fOhm_m2": 0.219, "conductance_per_fOhm_m2": 0.9008, "perfect_crystal's_ballistic_conductance_per_fOhm_m2": 1.12, "percent_of_channels_reflected": 19.8, "program's_estimate_of_the_k_sum's_error_in_the_conductance_percent": 0.3}, "LAK": {"specific_resistance_fOhm_m2": 0.224, "conductance_per_fOhm_m2": 0.8963, "perfect_crystal's_ballistic_conductance_per_fOhm_m2": 1.12, "percent_of_channels_reflected": 20.1, "program's_estimate_of_the_k_sum's_error_in_the_conductance_percent": 0.3}}, "clean_boundary's_specific_resistance_fOhm_m2": {"r²SCAN": 0.183, "PBEsol": 0.182, "LAK": 0.187}, "added_resistance_fOhm_m2": {"r²SCAN": 0.037, "PBEsol": 0.038, "LAK": 0.037}, "added_as_percent_of_the_clean": {"r²SCAN": 20, "PBEsol": 21, "LAK": 20}, "agreement": "All 3 methods with a value have it raise the resistance, by 20% to 21%.", "in_r²SCAN": {"guest's_neighbours_within_1.25_times_its_shortest_bonds_A": {"Cu": [2.39, 2.47, 2.47, 2.49, 2.5, 2.5, 2.55, 2.55, 2.58, 2.58], "Ni": [2.53, 2.53]}, "widening_over_the_clean_boundary_A": -0.03, "grains'_slide_from_the_start_A": 0.03, "largest_change_in_a_distance_under_3.5_A_from_the_start_A": 0.06, "guest's_Bader_charge_e": -0.07}, "notes_on_the_results": {"doubts": ["In r²SCAN and PBEsol and LAK this cell or the clean one lacks the second, refined self-consistent run, so their difference is less sure."]}}], "the_boundary": {"about": "In r²SCAN, for the clean boundary in the periodic bicrystal. A bond joins atoms within 3.05 Å. An atom is disturbed if its neighbours lie, as a root mean square, over a tenth of the shortest bond from their places in either grain.", "lattice_constants_A": [3.576, 3.576, 3.576], "energy_J_m2": 0.771, "excess_volume_A3_per_A2": 0.24, "repeat's_area_A2": 30.0, "the_boundary's_plane_is": "a glide plane", "disturbed_atoms_per_nm2": 40.0, "net_bonds_missing_per_nm2": 13.3, "shortest_distances_A": {"bicrystal": {"Cu–Cu": 2.35}, "bulk": {"Cu–Cu": 2.53}}}, "structure_at_3.34_guests_per_nm2": {"guest's_place_among_the_atoms_between_counted_from_0": 25, "repeat_in_the_plane_A": [[2.5284, 0.0, 0.0], [0.0, 11.8591, 0.0]], "lower_crystal": {"fills_the_heights_below_A": -0.254, "vectors_A": [[-2.5284, 0.0, 0.0], [0.0, -11.8591, 0.0], [1.2642, 2.1562, 0.3812]], "atoms_A": [["Cu", 0.0, 8.888, 6.035]]}, "atoms_between_A": [["Cu", 0.0, 9.967, -0.065], ["Cu", 1.265, 0.26, 0.319], ["Cu", 0.0, 2.415, 0.701], ["Cu", 1.265, 4.575, 1.076], ["Cu", 0.0, 6.736, 1.457], ["Cu", 1.265, 8.894, 1.841], ["Cu", 0.0, 11.045, 2.234], ["Cu", 1.265, 1.335, 2.614], ["Cu", 0.0, 3.498, 2.98], ["Cu", 1.265, 5.662, 3.358], ["Cu", 0.0, 7.821, 3.743], ["Cu", 1.265, 9.971, 4.142], ["Cu", 0.0, 0.254, 4.538], ["Cu", 1.265, 2.416, 4.885], ["Cu", 0.001, 4.581, 5.253], ["Cu", 1.265, 6.745, 5.642], ["Cu", 0.001, 8.902, 6.04], ["Cu", 1.265, 11.032, 6.472], ["Cu", 0.001, 1.345, 6.804], ["Cu", 1.265, 3.5, 7.149], ["Cu", 0.001, 5.647, 7.528], ["Cu", 1.265, 7.839, 7.918], ["Cu", 0.001, 9.929, 8.41], ["Cu", 1.265, 0.288, 8.719], ["Cu", 0.001, 2.478, 9.069], ["Ni", 1.265, 4.579, 9.395], ["Cu", 0.001, 6.77, 9.729], ["Cu", 1.265, 8.819, 10.466], ["Cu", 0.001, 11.053, 10.593], ["Cu", 1.265, 1.478, 10.976], ["Cu", 0.001, 3.575, 11.403], ["Cu", 1.265, 5.717, 11.492], ["Cu", 1.265, 11.639, 12.604], ["Cu", 0.001, 9.469, 12.643], ["Cu", 1.265, 7.389, 13.141], ["Cu", 0.001, 5.111, 13.499], ["Cu", 1.265, 2.88, 13.57], ["Cu", 0.001, 0.86, 14.365], ["Cu", 1.265, 10.48, 14.701], ["Cu", 0.001, 8.358, 15.044], ["Cu", 1.265, 6.174, 15.388], ["Cu", 0.001, 3.96, 15.668], ["Cu", 1.265, 1.887, 16.194], ["Cu", 0.001, 11.568, 16.592], ["Cu", 1.265, 9.403, 16.963], ["Cu", 0.001, 7.239, 17.301], ["Cu", 1.265, 5.063, 17.625], ["Cu", 0.001, 2.944, 18.068], ["Cu", 1.265, 0.789, 18.475], ["Cu", 0.001, 10.482, 18.859], ["Cu", 1.265, 8.314, 19.222], ["Cu", 0.001, 6.149, 19.563], ["Cu", 1.265, 4.011, 19.966], ["Cu", 0.001, 1.862, 20.369], ["Cu", 1.265, 11.56, 20.753], ["Cu", 0.001, 9.394, 21.128], ["Cu", 1.265, 7.23, 21.491], ["Cu", 0.001, 5.084, 21.873], ["Cu", 1.265, 2.933, 22.269], ["Cu", 0.001, 0.774, 22.652], ["Cu", 1.265, 10.471, 23.032], ["Cu", 0.001, 8.311, 23.408], ["Cu", 1.265, 6.157, 23.788], ["Cu", 0.001, 4.005, 24.173]], "upper_crystal": {"fills_the_heights_above_A": 24.363, "vectors_A": [[2.5284, 0.0, 0.0], [0.0, 11.8591, 0.0], [-1.2642, -2.1562, 0.3812]], "atoms_A": [["Cu", 0.001, 2.925, 18.073]]}}, "notes_on_the_results": {"doubts": ["In r²SCAN the guest hardly binds to this boundary, if at all, so it wouldn't gather there. Its site lies 2.7 Å from the plane, inside a grain."]}, "run_times": ["r²SCAN relaxation between two leads, in our DFT code (100 atoms): 18 s on one H200.", "r²SCAN relaxation of a bicrystal and its third vector, in our DFT code, 2 runs (248 atoms): 155 to 449 s each on 32 vCPUs (AMD EPYC, Intel Xeon).", "r²SCAN relaxation between two leads, in our DFT code, in which at least one calculation stopped for want of memory: 1,113 s on 32 vCPUs (Intel Xeon).", "r²SCAN relaxation between two leads, in our DFT code (400 atoms): 71 s on one H100.", "r²SCAN transmission in our DFT code, 2 runs (142 to 568 atoms): 64 to 1,617 s each on one H100.", "PBEsol transmission in our DFT code (568 atoms): 1,423 s on one H100.", "LAK transmission in our DFT code (568 atoms): 5,329 s on one H100.", "PBEsol transmission in our DFT code, 2 runs (142 atoms): 1,236 to 1,458 s each on 32 vCPUs (AMD EPYC, Intel Xeon).", "LAK transmission in our DFT code, 2 runs (142 atoms): 1,920 to 3,274 s each on 32 vCPUs (AMD EPYC 9755, Intel Xeon).", "r²SCAN relaxation of a bicrystal and its third vector, in our DFT code, 2 runs (62 atoms): 41 to 130 s each on 16 vCPUs (AMD EPYC 9755, Intel Xeon 6975P-C).", "r²SCAN relaxation between two leads, in our DFT code (100 atoms): 155 s on 32 vCPUs (AMD EPYC).", "r²SCAN transmission in our DFT code (142 atoms): 2,444 s on 32 vCPUs (Intel Xeon)."]}